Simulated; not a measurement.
{"formula": "MgCr2Pd9", "space_group": "P4/mmm", "property": "orbital make-up of the electronic states", "method": {"name": "r²SCAN, with Löwdin's projections of the states", "program": "our DFT code", "known_error": "In our tests on 61 crystals, our DFT code and VASP agreed within 0.05 eV on a centre and 1 point on a share nine times in ten, but another choice of orbitals often changes a share by 10 to 60% of itself, and typically moves a centre by 0.1 eV, or by 0.3 for an early metal's d and 0.7 for a metal's p."}, "notes": ["Our DFT code projects the states on free atoms' orbitals, made orthogonal by Löwdin's method, and our own script averages over energy, so counts and shares are approximate.", "A shell's centre is the mean energy of the middle 80% of its filled states, over all its element's atoms, and its marks are the means around their 10% and 90% points. Its count includes its share of the bonds, so a formally empty shell has one too.", "Energies are from the Fermi level, and states are counted down to −12 eV, or −17 for Cr 3d. A shell may have gaps between its marks, so its centre is a mean and needn't be a level. Weight in a distant band can pull a mark far out, and the centre too.", "Densities of states are of both spins, and are converged to about 5%, except beside narrow peaks and in dips. Those at the Fermi level are averaged over about 0.1 eV, so beside a steep edge they take in its tail.", "The rest of the states lies in shells that aren't named, such as most elements' outer s, or in no orbital, as between the atoms. Most metals' empty p shells aren't projected on, so their neighbours' counts and shares take in part of that weight.", "The remaining notes are on the crystal's structure and ground state.", "r²SCAN can give a metal moments that are too large, or that the real one lacks, and can choose the wrong order."], "structure": {"cell": {"a": 3.9, "c": 11.746}, "sites": [["Mg", "1a", 0, 0, 0], ["Cr", "2g", 0, 0, 0.3341], ["Pd", "1c", 0.5, 0.5, 0], ["Pd", "2e", 0, 0.5, 0.5], ["Pd", "2h", 0.5, 0.5, 0.3349], ["Pd", "4i", 0, 0.5, 0.1699]], "relaxed_in": "r²SCAN", "starting_structure": "a calculated one from the Alexandria database"}, "values": {"filled_shells": {"Cr 3d": {"electrons_per_atom": 4.8, "centre_eV": -1.81, "lower_mark_eV": -4.3, "upper_mark_eV": -0.3}, "Pd 4d": {"electrons_per_atom": 9.4, "centre_eV": -2.72, "lower_mark_eV": -4.6, "upper_mark_eV": -0.7}}, "states_at_the_fermi_level_per_eV_per_atom": 1.15, "mean_states_per_eV_per_atom_in_ranges_from_the_fermi_level": {"−1.5 to 0 eV": 1.39, "−0.3 to 0 eV": 1.44, "0 to 0.3 eV": 0.75, "0 to 1.5 eV": 0.41}, "shares_at_the_fermi_level_percent": {"Pd 4d": 71, "Cr 3d": 21, "the rest": 8}, "states_at_the_fermi_level_per_eV_per_atom_of_its_element": {"Cr 3d": 1.44, "Pd 4d": 1.08}}, "ground_state": {"method": "r²SCAN", "program": "our DFT code", "energy_above_hull_meV_per_atom": 0, "magnetic_order": "antiferromagnetic"}, "notes_on_the_results": {"notes": ["Within 1.5 eV of the Fermi level the density of states, per eV and atom and averaged over about 0.1 eV, is highest (2.16) at the lower end of that range. Within 1.5 eV of the Fermi level it is lowest (0.17) at the upper end of that range."]}, "run_times": {"this_property": ["Our DFT code, r²SCAN single point with density of states (24 atoms, 7×7×7 k-mesh, 12×12×12 k-mesh for the density of states, spin-polarised): 3.9 min on 16 vCPUs (AMD EPYC)."]}}